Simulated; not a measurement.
{"formula": "LiBa5Nb4O15", "space_group": "R-3m", "property": "magnetic moments under pressure", "method": {"name": "r²SCAN, from cells of slightly less and more volume with the shape and atoms relaxed, at 0 K", "program": "dft", "known_error": "In our tests of r²SCAN on three strongly magnetic metals, the net moment's fall with pressure was within 12% of the measured one in two of them, but three times too small in YFe₂, and in 29 crystals whose d ln m/d ln V was 1 or more, another meta-GGA found no magnetic order in half, and typically differed by a factor of two in the rest."}, "notes": ["The remaining notes are on the crystal's structure and ground state.", "Without a U, r²SCAN can turn an insulating oxide or halide with moments into a metal.", "r²SCAN can give a metal moments that are too large, or that the real one lacks, and can choose the wrong order."], "caution": "The crystal's structure or ground state is in some doubt; see the notes after the results.", "structure": {"cell": {"a": 5.804, "c": 35.757}, "sites": [["Li", "3a", 0, 0, 0], ["Ba", "3b", 0, 0, 0.5], ["Ba", "6c", 0, 0, 0.0967], ["Ba", "6c", 0, 0, 0.3022], ["Nb", "6c", 0, 0, 0.1997], ["Nb", "6c", 0, 0, 0.3978], ["O", "9d", 0.5, 0, 0.5], ["O", "18h", 0.1596, 0.8404, 0.6298], ["O", "18h", 0.165, 0.835, 0.2311]], "relaxed_in": "r²SCAN", "starting_structure": "a measured one from the Crystallography Open Database"}, "values": {"log_moment_slope_with_log_volume": null, "hydrostatic_bulk_modulus_GPa": 131}, "ground_state": {"method": "r²SCAN", "program": "dft", "energy_above_hull_meV_per_atom": 2, "magnetic_order": "ferromagnetic", "kind_of_order_is_decided_in_this_method": false}, "notes_on_the_results": {"notes": ["With 2% less and more volume (steps of 0.02 in ln V), and the shape and atoms relaxed, in the same magnetic order, the pressure changes by +2.76 and −2.50 GPa, which is a bulk modulus of 131 GPa. Each 1% of volume changes a by 0.33% and c by 0.35%.", "The moments are too weak for a slope, at 0.047 μB per atom. From the squeezed cell to the stretched one, the integral of the spin density's size is 0.046, 0.047 and 0.047 μB per atom.", "The remaining notes are on the crystal's structure and ground state.", "The magnetic order is undecided, since the lowest states are too close to rank with confidence.", "The Nb ions lie on a symmetry axis and, by a rough count from the net moment, may have their d level partly filled, and no run started from a Jahn–Teller distortion that alternates from ion to ion. So r²SCAN could have missed a gap that needs such a distortion, or an order of the orbitals or charges.", "The ground state's Fermi level lies about 0.4 eV above a gap of about 2.7 eV, with 1 electron between them for every 25 atoms. A functional without exact exchange, or a high symmetry, can spread out a carrier that the real crystal traps."]}, "run_times": {"this_property": ["r²SCAN relaxation in a fixed cell, 5 runs (25 atoms, 338 k-points, spin-polarised): from 1.9 min (3 steps) to 4.7 min (7 steps) on 16 vCPUs, summing to 17 min."]}}